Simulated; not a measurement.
{"film": "amorphous InGaZnO₄ of low density (5.24 g/cm³)", "defect": "one added O", "series": "Added O atoms in amorphous InGaZnO₄ of low density (5.24 g/cm³), from site to site", "method": "Plane-wave PAW DFT in our DFT code, at the one k-point (¼, ¼, ¼) and at the film's own fixed lattice. r²SCAN found the structures, with the middle of a smooth cutoff at 330 eV in the searches and then at 540 eV. HSE06, DD-PBE0 and HISS are single points at those structures, at 510 eV. DD-PBE0 has 1/ε∞ = 0.307 of exact exchange, by the film's calculated ε∞, and HISS is a double range-separated hybrid. An even number of electrons was relaxed without spin, and then tested for a lower magnetic state in r²SCAN, but in the hybrids only at a peroxide's saddles with a narrow gap. \"HSE06, relaxed\" is no single point, but has each structure converged again in HSE06. At each charge DFT relaxed starting structures about the site. Where a first round of those gave a form of the wanted sort, with an even number of electrons, a learned potential proposed more. The lowest form of that sort was taken, which needn't be the lowest in the cell. Where hops were searched, it then settled, step by step, into any lower minimum that it reaches with its charge kept, either over less than 0.2 eV or, if that minimum is no hop away, by a way no higher than its lowest hop. The film wasn't annealed about it. At −2 the added O is an oxide ion like the rest, and is taken to be the one that is left over when all O are matched to the perfect film's sites by the least movement. At 0 two O are bonded, as a peroxide. The first starts lay within about 3.5 Å of the chosen O, and were followed wherever they relaxed to. The charge −1, which has one hole within 4.2 Å of the added O, was searched from their forms. A single hole counts as trapped if two atoms have at least 0.45 of its spin in r²SCAN, by Hirshfeld's moments. r²SCAN tends to spread a hole, and to distort the film too little about it. It may find none where a hybrid would, and the hybrids' single points may bind one too weakly. That, or a missed form, would make the correlation energy U too low. So a hole was also relaxed in HSE06 directly, with the metals pushed back from one O near the defect, and the spin set there. It began from r²SCAN's lowest minimum, or from the form with no hole, and r²SCAN's starts may include its result. In \"HSE06, relaxed\", levels and comparisons between sites take the lower of the two forms, unless that hole went over 4.2 Å away. Where it's over 0.1 eV the lower, those comparisons leave out the other methods' values that involve this charge, as a film's means always do. They leave out those values in every method where HSE06's hole didn't stay at the defect, and r²SCAN's lies over 0.2 eV above one that spread or went elsewhere. A formation energy has the Fermi level at the same method's conduction edge, counts O from ½O₂ at rest, and has Kumagai and Oba's correction for a charge's images. A level (q/q′) is the Fermi level at which those charges' lowest forms tie. Unless they say otherwise, levels are counted from the same method's conduction edge in the perfect cell, with its atoms at rest, so a positive one is in the band. The valence edge is that cell's highest filled level, and a level under it means that the holes would rather be in the band. Two charges' forms may lie at different places, and what is calculated from both then includes the energy of that move. The edges are from a 2×2×2 mesh through Γ. Electrons that spread over more than a quarter of the atoms are the band's, and give no value. Atoms' charges and spins, lengths and harmonic wavenumbers are r²SCAN's, the last with all but the defect's own atoms held. A free energy adds the ideal gases, those atoms' modes and an O₂'s spin states, less the chosen O's three modes for each O of the film that those atoms include or replace, and no other change in the film's vibrations or edges. To see whether the glass itself had relaxed, each of r²SCAN's forms was undone and relaxed, which can miss a gain. A form one hop away wasn't, and may include one. It's the end of a hop that was recorded, and others may end lower. In, Ga and Zn count as bonded to O, F or N within 2.65, 2.35 and 2.5 Å, and to Cl within 0.35 more. Two anions are bonded within 2.1 Å, or 2.3 with Cl. A metal's count of O leaves out an added O₂. Its bond to O is broken or made if it passes that length by 0.15 Å on both sides. Coordinates are in Å from the middle of the defect's anions, or from the O that has most of a lone hole, as are a form's distances to the chosen site and to other forms. The film's change leaves out any atom that is added or taken out, with its bonds.", "film's_making": "The film is modelled by 8 cubic, periodic and stoichiometric cells of 168 atoms, with no surface and no hydrogen of their own. A learned potential cooled each from a melt, at 10 K/ps from 1,900 to 700 K, in a swollen box that it then released, which left it less dense, with wider voids. r²SCAN relaxed the cells to zero pressure, though a cube keeps a shear stress of about 1 GPa, and aged them: it put a vacancy (neutral, and +2) or a proton at each O, or a hydride beside each metal atom, relaxed, undid that and relaxed again, and kept any form that was over 0.04 eV lower with no O–O or metal–metal bond. A wider search can still find lower ones. A sputtered or ALD film isn't made so, and its structure may differ.", "known_errors": "At 30 sites of ten such defects in three compositions, r²SCAN's search was repeated with up to twice the starts and other random shakes. Of their 55 forms, 51 kept their energy within 0.05 eV. The other four differed by 0.3 to 0.5 eV (20 to 35% of r²SCAN's mean gap), two each way, so a search can miss a lower form. In cells four times as large, relaxed again in r²SCAN at the lower cutoff and with no new search, 55 formation energies moved by 0.13 eV, and 39 levels by 0.12 (root mean squares; both about 9% of that gap). Those of charged added O, of two holes and of two trapped electrons moved by up to 0.5. At the same structures, 16 r²SCAN levels differed in VASP by 0.04 eV, and 47 formation energies by 0.08 (root mean squares; 3 and 6% of that gap). From each method's conduction edge, 27 two-electron levels of added O, and of N, F or Cl in an O's place, lay on average 0.60 eV higher in r²SCAN than in the RPA with G₀W₀'s edge, and 0.42 higher in HSE06 (20 and 14% of G₀W₀'s gap). DD-PBE0's and HISS's differed from the RPA's by 2 and 4% of it (root mean squares).", "lab_check": "No energy or level of this defect in an amorphous film was compared with a measurement, so those and their trends with composition are unchecked. We found no sound measured energy of a peroxide of In, Ga or Zn. In crystals, the enthalpies of making Li₂O₂, SrO₂ and BaO₂ from their metals' oxides and O₂ were compared with measured ones, at 298 K and with r²SCAN's harmonic modes. HSE06's were too high by 0.29 eV for each added O (a root mean square; 49% of their size), which misses our bar of 0.2 eV, DD-PBE0's by 49%, HISS's by 41% and r²SCAN's by 27%. HSE06's changes between metals were off by 17% of the measured changes, within our bar of 50%. HSE06's gap of amorphous InGaZnO₄ is 21% under measured ones, and DD-PBE0's and HISS's are 8 to 9% over.", "cell": {"atoms": "In24 Ga24 Zn24 O96", "side_Å": 13.43, "film's_density_g/cm³": 5.24}, "site": "cell 1, site 167, an O that was chosen at random, apart from its cell's others", "cell's_gap_eV": {"r²SCAN": 1.5, "HSE06": 2.66, "DD-PBE0": 3.92, "HISS": 3.55, "HSE06, relaxed": 2.73}, "calculated_static_permittivity_in_the_correction": 10.0, "charges": [{"charge": "0", "starting_structures": "42", "it_is": "a peroxide ion", "bonds": ["O–O at 1.503 Å"], "its_anions": [{"atom": "O", "its_metals_(and_how_many_O_each_has)": "Ga at 1.93 Å (4 O), Zn at 2.25 Å (5 O), In at 2.48 Å (6 O)", "Bader_charge_e": -0.7}, {"atom": "O", "its_metals_(and_how_many_O_each_has)": "Zn at 2.11 Å (5 O), In at 2.15 Å (5 O), Zn at 2.38 Å (5 O)", "Bader_charge_e": -0.72}], "from_the_chosen_site_Å": 0.31, "film's_change": {"furthest_move": "O by 0.53 Å", "move_over_0.5_Å": "1 O", "bonds_broken": "1 Ga–O"}, "atoms_within_3.5_Å_xyz": "O 0.41 0.61 -0.17; O -0.41 -0.61 0.17; Zn 1.33 -0.76 1.36; Ga -0.71 1.92 0.70; In -1.97 -1.23 -1.16; O -1.58 2.17 -0.91; Zn -1.77 -0.74 2.13; In -0.13 1.63 -2.37; O -1.83 1.23 1.94; O 1.43 0.84 2.49; O -1.25 -0.20 -2.85; O -0.12 -1.34 3.00; O 2.48 -2.12 0.73; O -2.65 -2.07 0.78; O 0.95 -2.53 -2.16", "its_own_atoms'_wavenumbers_cm⁻¹": [856, 464, 420, 328, 256, 184], "formation_energy_eV": {"r²SCAN": 0.62, "HSE06": 0.74, "DD-PBE0": 0.71, "HISS": 0.64, "HSE06, relaxed": 0.73}, "to_add_for_a_free_energy_eV": {"against": "0.2 bar of O₂"}}, {"charge": "−1", "starting_structures": "14, of which 10 spread the hole over many atoms, 1 trapped their charge on other atoms and 1 shared their charge with a band, or had no bond to hold it", "its_anions": [{"atom": "O", "its_metals_(and_how_many_O_each_has)": "Ga at 1.94 Å (5 O), Zn at 2.00 Å (4 O), In at 2.29 Å (6 O)", "Bader_charge_e": -1.0, "spin": 0.51}], "atoms_with_at_least_0.1_of_the_hole's_spin": [{"atom": "O", "its_metals_(and_how_many_O_each_has)": "Ga at 1.94 Å (5 O), Zn at 2.00 Å (4 O), In at 2.29 Å (6 O)", "Bader_charge_e": -1.0, "spin": 0.51, "is_the_defect's_own_atom": true}, {"atom": "O", "its_metals_(and_how_many_O_each_has)": "Zn at 2.03 Å (4 O), In at 2.09 Å (5 O), Zn at 2.10 Å (5 O), Ga at 2.20 Å (5 O)", "Bader_charge_e": -1.11, "spin": 0.32, "from_the_first_Å": 2.29, "is_the_defect's_own_atom": false}], "from_the_chosen_site_Å": 1.71, "film's_change": {"furthest_move": "Zn by 0.59 Å", "move_over_0.5_Å": "1 Zn and 1 O", "bonds_broken": "1 Zn–O", "bonds_made": "1 Zn–O"}, "atoms_within_3.5_Å_xyz": "O 0.00 0.00 0.00; Ga -1.49 0.64 1.06; Zn 0.45 -1.54 1.19; O -1.53 -1.54 0.74; In -0.99 0.63 -1.97; O 0.43 2.24 -1.43; O -2.47 1.06 -0.49; O 0.42 -0.24 2.76; Zn 2.00 1.22 -1.57; O -0.75 2.31 1.56; Zn 0.55 3.01 0.29; O 0.41 -0.48 -3.04; O 2.19 2.34 1.36; O -2.14 -1.23 -2.48", "formation_energy_eV": {"r²SCAN": -0.28, "HSE06": -0.09, "DD-PBE0": -0.59, "HISS": -0.46, "HSE06, relaxed": -0.14}, "of_which_the_images'_correction_in_r²SCAN_eV": 0.13, "the_hole_as_it_relaxed_in_HSE06_directly,_with_that_method's_lengths_and_spins": {"its_anions": [{"atom": "O", "its_metals_(and_how_many_O_each_has)": "Ga at 1.88 Å (4 O), Zn at 1.98 Å (4 O), In at 2.34 Å (6 O)", "spin": 0.53}], "atoms_with_at_least_0.1_of_the_hole's_spin": [{"atom": "O", "its_metals_(and_how_many_O_each_has)": "Ga at 1.88 Å (4 O), Zn at 1.98 Å (4 O), In at 2.34 Å (6 O)", "spin": 0.53, "is_the_defect's_own_atom": true}, {"atom": "O", "its_metals_(and_how_many_O_each_has)": "Zn at 1.97 Å (4 O), In at 2.04 Å (5 O), Zn at 2.15 Å (4 O)", "spin": 0.42, "from_the_first_Å": 2.26, "is_the_defect's_own_atom": false}], "from_the_chosen_site_Å": 1.18, "from_the_other_charges'_forms_Å": {"0": 0.9, "−2": 0.6}, "film's_change": {"furthest_move": "O by 1.54 Å", "move_over_0.5_Å": "7 O, 1 Zn and 1 Ga", "bonds_broken": "2 In–O, 3 Ga–O and 2 Zn–O", "bonds_made": "1 In–O and 3 Zn–O"}, "formation_energy_eV": {"HSE06, relaxed": -0.16}, "notes": ["This is from a second start. From the first, which isn't counted, the hole went to an O 4.3 Å away, where it lies 0.02 eV lower."]}}, {"charge": "−2", "starting_structures": "39", "it_is": "an oxide ion", "its_anions": [{"atom": "O", "its_metals_(and_how_many_O_each_has)": "Ga at 1.91 Å (5 O), Zn at 1.94 Å (4 O), Zn at 2.25 Å (4 O), In at 2.29 Å (6 O)", "Bader_charge_e": -1.29}], "from_the_chosen_site_Å": 1.78, "film's_change": {"furthest_move": "O by 1.45 Å", "move_over_0.5_Å": "7 O, 3 Zn and 2 Ga", "bonds_broken": "3 In–O, 3 Ga–O and 5 Zn–O", "bonds_made": "2 In–O, 2 Ga–O and 3 Zn–O"}, "atoms_within_3.5_Å_xyz": "O 0.00 0.00 0.00; Ga -1.22 0.71 1.28; Zn -0.02 -1.91 0.30; Zn 1.67 0.95 -1.16; In -1.17 0.72 -1.84; O -2.49 1.06 -0.27; O 0.32 2.32 -1.41; O 0.12 0.18 2.84; O -1.90 -2.09 0.77; O 0.27 -0.28 -3.01; O -0.91 2.55 1.55; Zn 0.43 3.15 0.27; O 2.03 2.41 1.40; O 2.84 -0.31 -1.99", "its_own_atoms'_wavenumbers_cm⁻¹": [525, 461, 332], "formation_energy_eV": {"r²SCAN": -1.52, "HSE06": -1.83, "DD-PBE0": -2.9, "HISS": -2.7, "HSE06, relaxed": -1.88}, "of_which_the_images'_correction_in_r²SCAN_eV": 0.51, "to_add_for_a_free_energy_eV": {"against": "0.2 bar of O₂"}}], "between_the_charges'_forms_in_r²SCAN_Å": {"0 and −1": 1.4, "0 and −2": 1.5, "−1 and −2": 0.1}, "levels_from_the_conduction_edge_eV": {"(0/−2)": {"r²SCAN": -1.07, "HSE06": -1.29, "DD-PBE0": -1.81, "HISS": -1.67, "HSE06, relaxed": -1.3}, "(0/−1)": {"r²SCAN": -0.89, "HSE06": -0.83, "DD-PBE0": -1.31, "HISS": -1.1, "HSE06, relaxed": -0.89}, "(−1/−2)": {"r²SCAN": -1.24, "HSE06": -1.74, "DD-PBE0": -2.3, "HISS": -2.23, "HSE06, relaxed": -1.71}}, "those_levels_over_the_valence_edge_eV": {"(0/−2)": {"r²SCAN": 0.44, "HSE06": 1.38, "DD-PBE0": 2.11, "HISS": 1.88, "HSE06, relaxed": 1.43}, "(0/−1)": {"r²SCAN": 0.61, "HSE06": 1.84, "DD-PBE0": 2.61, "HISS": 2.45, "HSE06, relaxed": 1.84}, "(−1/−2)": {"r²SCAN": 0.26, "HSE06": 0.92, "DD-PBE0": 1.61, "HISS": 1.31, "HSE06, relaxed": 1.02}}, "correlation_energy_U,_the_second_electron's_level_less_the_first's_eV": {"r²SCAN": -0.35, "HSE06": -0.92, "DD-PBE0": -1.0, "HISS": -1.13, "HSE06, relaxed": -0.82}, "stablest_of_these_charges_at_the_conduction_edge,_before_any_hop": {"r²SCAN": "−2", "HSE06": "−2", "DD-PBE0": "−2", "HISS": "−2", "HSE06, relaxed": "−2"}, "those_methods_agree_on_it": true, "notes": ["At charge −2, this is the form into which it settled while its hops were searched, 0.25 eV under the first search's lowest in r²SCAN.", "At charge −2, the film doesn't go back once the defect is undone, but in r²SCAN stays 0.13 eV over where it began.", "At charge −1, r²SCAN's search also reached a form that is 0.14 eV lower, but isn't counted, as it spreads its hole over many atoms."], "note_on_the_runs": "A run of rough relaxations has up to four, with the time of all and the steps of the longest.", "run_times": ["rough r²SCAN relaxations of a search, in our DFT code, 42 runs (168 to 169 atoms): 194 to 3,482 s each on 4 vCPUs (AMD EPYC, Intel Xeon).", "relaxations with a learned potential, and not DFT, 2 runs (169 atoms): 8 s each on one shared H100.", "r²SCAN relaxation and single point, in our DFT code, 6 runs (168 to 169 atoms): 235 to 667 s each on 8 vCPUs (AMD EPYC, AMD EPYC 9755, Intel Xeon).", "single points in HSE06, DD-PBE0, HISS, with the search for lower states, in our DFT code, 4 runs (169 atoms): 46 to 117 s each on one H100.", "HSE06 relaxation and single point, in our DFT code, 9 runs (168 to 169 atoms): 22 to 92 s each on one H100.", "r²SCAN force constants by finite differences, in our DFT code, 4 runs (168 to 169 atoms): 269 to 1,439 s each on 8 vCPUs (AMD EPYC, AMD EPYC 9755, Intel Xeon).", "the molecule O₂ in each method, in our DFT code (2 atoms): 46 s on one H200.", "rough r²SCAN relaxations of a search, in our DFT code (168 atoms): 51 s on 8 vCPUs (AMD EPYC).", "r²SCAN relaxation and single point, in our DFT code (168 atoms): 16 s on one H200.", "single points in HSE06, DD-PBE0, HISS, with the search for lower states, in our DFT code (168 atoms): 54 s on one H200.", "single points in r²SCAN, HSE06, DD-PBE0, HISS, with the search for lower states, in our DFT code (168 atoms): 133 s on one H200.", "single points in HSE06, with the search for lower states, in our DFT code (168 atoms): 43 s on one H200."]}